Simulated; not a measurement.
{"material": "amorphous Ga₂₆Ge₁₂Te₆₂", "nominal_atomic_percent": {"Ga": 26.0, "Ge": 12.0, "Te": 62.0}, "how_its_cells_were_made": "A learned potential (a NEP) cooled 6 melts of about 100 atoms (starting temperature 1200 K) at 0.7 K/ps, under 0.3 GPa, and another, PET-MAD, annealed them. VASP, in r²SCAN+rVV10 without spin, then relaxed each glass's atoms and volume at 0 K. The melts were cooled under a load, which was chosen to bring six trial glasses near their measured densities. So fast a quench leaves more disorder than a real glass has, and the composition may really crystallise or unmix.", "cell": "Number 6 of 6. One cell's values scatter about the glass's.", "atoms_in_the_cell": {"Ga": 26, "Ge": 12, "Te": 62}, "structure": {"method": "A learned potential's quench, last relaxed in r²SCAN+rVV10 by our DFT code.", "cubic_cell_side_angstrom": 14.884, "positions_angstrom": {"Ga": [[3.64, 9.47, 4.98], [5.49, 5.04, 0.01], [2.18, 10.6, 7.91], [6.53, 0.79, 6.2], [4.04, 1.76, 14.18], [12.33, 1.92, 3.21], [0.87, 9.14, 14.18], [7.59, 3.32, 9.27], [8.04, 11.15, 14.61], [1.3, 7.45, 3.05], [4.27, 10.77, 1.4], [8.11, 14.26, 9.4], [0.28, 14.44, 7.4], [8.6, 8.32, 7.16], [12.19, 3.35, 11.69], [10.98, 5.11, 4.6], [11.8, 0.14, 11.23], [11.62, 0.55, 0.31], [6.22, 11.55, 7.36], [13.49, 13.47, 3.99], [5.75, 6.73, 9.46], [4.04, 2.33, 3.35], [13.21, 10.05, 2.17], [0.77, 0.98, 11.32], [10.27, 8.09, 3.46], [0.5, 4.44, 4.64]], "Ge": [[4.61, 1.61, 9.96], [12.06, 9.14, 8.86], [1.49, 13.61, 14.43], [2.92, 7.67, 10.84], [13.62, 7.1, 11.32], [14.32, 3.58, 9.17], [9.56, 6.04, 10.24], [14.65, 11.27, 10.83], [5.78, 13.52, 0.68], [7.6, 5.02, 2.93], [4.39, 14.09, 8.91], [7.53, 7.57, 0.57]], "Te": [[5.48, 11.36, 13.93], [4.36, 3.94, 12.87], [1.97, 9.6, 1.63], [1.7, 11.23, 12.85], [9.42, 8.61, 9.69], [12.02, 1.98, 9.36], [14.84, 3.51, 11.94], [7.22, 1.29, 10.95], [8.88, 0.1, 7.07], [3.35, 13.26, 1.7], [12.93, 3.37, 5.33], [9.73, 4.43, 8.24], [4.98, 4.8, 2.61], [10.77, 10.57, 2.99], [10.96, 14.47, 4.03], [12.89, 6.53, 8.75], [11.6, 12.84, 14.83], [3.4, 5.59, 9.39], [1.3, 10.81, 5.31], [2.49, 1.85, 1.34], [11.28, 5.8, 12.26], [12.51, 9.62, 11.57], [3.05, 6.88, 4.95], [0.47, 5.24, 2.14], [13.85, 1.54, 1.17], [2.59, 3.01, 5.41], [13.0, 13.21, 8.13], [1.97, 6.97, 13.17], [1.98, 12.93, 9.1], [14.0, 14.06, 12.16], [4.5, 9.55, 7.47], [0.55, 0.01, 4.88], [5.2, 8.88, 10.89], [6.44, 0.92, 14.68], [11.52, 6.15, 2.27], [5.58, 10.49, 3.6], [14.29, 8.9, 4.4], [13.36, 8.55, 0.07], [6.24, 12.42, 9.89], [5.08, 7.62, 14.6], [3.03, 0.0, 12.44], [7.62, 7.64, 3.32], [0.73, 6.36, 6.55], [0.94, 8.97, 9.55], [6.63, 6.68, 7.01], [10.6, 1.72, 13.02], [8.25, 4.99, 0.3], [12.12, 11.96, 5.7], [9.37, 8.97, 14.32], [4.81, 13.59, 6.34], [7.94, 12.65, 1.88], [5.52, 2.87, 7.65], [6.28, 1.03, 3.62], [9.04, 13.25, 13.25], [14.07, 12.48, 1.62], [8.52, 10.85, 6.45], [8.74, 3.72, 4.84], [1.34, 1.6, 8.78], [10.16, 12.98, 10.65], [9.94, 1.58, 2.09], [10.86, 7.47, 5.96], [7.23, 5.26, 11.17]]}}, "density": {"method": "The volume that VASP's r²SCAN+rVV10 gave after the learned potential's quench.", "known_error": "It was about 4% under the measured density in 32 chalcogenide glasses and films.", "g_per_cm3": 5.34}, "thermal_conductivity": {"method": "Calculated by the harmonic theory of Allen and Feldman, in r²SCAN+rVV10 without spin, by our plane-wave PAW DFT code. That relaxed the cell's atoms again at its volume, to 0.003 eV/Å, and found its force constants by perturbation theory, at 420 eV and Γ. They were interpolated to 4×4×4 wavevectors, with the long-ranged forces of the Born charges. A mode's diffusivity sums its couplings to the others by the heat flux, and we gave that sum's delta function a Gaussian's standard deviation of 0.34 meV, which is four spacings of the lower half of the modes. The modes have Bose–Einstein statistics, and the structure is frozen at every temperature. Anharmonicity, the long free paths of sound waves, any electrons' heat and a film's interfaces are left out.", "known_error": "It usually reads low, and it failed its check on changes. For about 35 chalcogenide glasses and films at room temperature, it gave a median of about 0.75 of the measured value, and 0.6 to 1.15 for eight in ten. Most bulk selenides read about 0.7, as did Ge₂Sb₂Te₅, the best-measured film, while one laboratory's films and two Te-rich glasses mostly read high. It followed the changes among bulk Ge–Ga–Se glasses, but among like tellurides it did worse than assuming none. Other temperatures are unchecked, and many such glasses soften or crystallise below 600 K.", "at_300_k_w_per_m_k": 0.141, "along_x_y_and_z_at_300_k_w_per_m_k": [0.148, 0.144, 0.13], "by_temperature_w_per_m_k": {"100 K": 0.13, "150 K": 0.136, "200 K": 0.139, "250 K": 0.14, "300 K": 0.141, "400 K": 0.142, "500 K": 0.142, "600 K": 0.142}}, "dielectric_response": {"method": "Perturbation theory in r²SCAN+rVV10 by our DFT code, on one shifted k-point, with the ions' part from the harmonic modes at Γ. One soft mode can dominate that part in a cell.", "known_error": "These weren't checked against measurements, and defect levels in a quenched cell's gap can inflate them. In 99 chalcogenide cells the electronic constant was a median 6% above that of a method in VASP, and the static one 9%. In this cell, the program warned that the k-points may be too few for this response.", "electronic_dielectric_constant": 12.4, "static_dielectric_constant": 18.8, "mean_born_charges_e": {"Ga": 2.31, "Ge": 2.1, "Te": -1.37}}, "run_times": ["r²SCAN+rVV10 relaxation, perturbation theory with a field and Allen–Feldman sums in our DFT code (100 atoms): 3,830 s on 16 vCPUs (AMD EPYC)."]}